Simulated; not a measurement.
{"formula": "C11H17NO6", "space_group": "P2_1", "property": "relaxed structure and formation energy", "method": {"name": "r²SCAN+rVV10", "program": "dft", "known_error": "On molecular and organic crystals with hydrogen in our tests, none with a Hubbard U, it put 14 formation energies 0.1 eV per atom below their measured enthalpies, and made volumes 5% too small, on average. Its competing phases and elements may have used any of our builds. Put on one zero, their energies agreed within 0.13 meV per atom in nine of ten, but about one magnetic run in fifty ended in another state."}, "notes": ["The hull is built from a list of measured and predicted phases of these elements, in the same method. Most of those were relaxed by a learned potential and then loosely by DFT, which in a few left the potential's cell as it was.", "The formation energy leaves out zero-point energy, which matters with so much hydrogen.", "The cohesive energy is relative to free atoms, and not to free molecules.", "An organic compound can lie far above the hull and still keep, since its bonds change only over high barriers.", "The groups are judged by their atoms' distances, and leave out bonds to metals.", "A label such as C1 counts that element's sites, in the structure's order.", "The formation energy is relative to graphite, H₂ molecules, O₂ molecules and N₂ molecules.", "Our list of phases has no other structure of this formula, so none was compared.", "In a crystal of molecules, the gap in r²SCAN+rVV10 was typically 35 to 45% narrower than by G₀W₀ in our tests."], "structure": {"cell": {"a": 5.676, "b": 15.705, "c": 6.621, "beta": 97.77}, "sites": [["C", "2a", 0.0091, 0, 0.4236], ["C", "2a", 0.0178, 0.7319, 0.0794], ["C", "2a", 0.0457, 0.7811, 0.2863], ["C", "2a", 0.0872, 0.8744, 0.0179], ["C", "2a", 0.1097, 0.4233, 0.688], ["C", "2a", 0.1594, 0.6514, 0.0686], ["C", "2a", 0.1764, 0.3598, 0.5244], ["C", "2a", 0.264, 0.7569, 0.4315], ["C", "2a", 0.2889, 0.1778, 0.169], ["C", "2a", 0.3284, 0.4476, 0.8363], ["C", "2a", 0.3573, 0.0533, 0.6164], ["H", "2a", 0.0527, 0.3649, 0.3835], ["H", "2a", 0.0911, 0.6017, 0.16], ["H", "2a", 0.1465, 0.6302, 0.9108], ["H", "2a", 0.1895, 0.2001, 0.2891], ["H", "2a", 0.2457, 0.6917, 0.4831], ["H", "2a", 0.2812, 0.7995, 0.5629], ["H", "2a", 0.2616, 0.1094, 0.145], ["H", "2a", 0.2806, 0.4855, 0.9624], ["H", "2a", 0.2924, 0.1164, 0.5692], ["H", "2a", 0.3217, 0.0401, 0.7709], ["H", "2a", 0.3461, 0.663, 0.1234], ["H", "2a", 0.358, 0.3696, 0.4936], ["H", "2a", 0.4237, 0.762, 0.3573], ["H", "2a", 0.4144, 0.3892, 0.8977], ["H", "2a", 0.4528, 0.4834, 0.7577], ["H", "2a", 0.4773, 0.1903, 0.2128], ["H", "2a", 0.4548, 0.5471, 0.3966], ["O", "2a", 0.0968, 0.9379, 0.9153], ["O", "2a", 0.1016, 0.5626, 0.5382], ["O", "2a", 0.117, 0.7945, 0.9459], ["O", "2a", 0.1612, 0.2781, 0.6164], ["O", "2a", 0.2234, 0.2239, 0.9835], ["O", "2a", 0.2398, 0.9886, 0.4829], ["N", "2a", 0.0548, 0.8697, 0.2173]], "relaxed_in": "r²SCAN+rVV10", "before_relaxation": {"source": "a measured one from the Crystallography Open Database", "space_group": "P2_1", "cell": {"a": 5.761, "b": 15.919, "c": 6.736, "beta": 97.77}, "sites": [["C", "2a", 0.0052, 0, 0.4225], ["C", "2a", 0.0108, 0.7352, 0.0831], ["C", "2a", 0.0386, 0.7835, 0.2867], ["C", "2a", 0.0799, 0.8756, 0.0218], ["C", "2a", 0.1129, 0.4243, 0.6884], ["C", "2a", 0.1496, 0.6553, 0.0719], ["C", "2a", 0.1818, 0.362, 0.5286], ["C", "2a", 0.2539, 0.7592, 0.4309], ["C", "2a", 0.2942, 0.1844, 0.1651], ["C", "2a", 0.3271, 0.4499, 0.8345], ["C", "2a", 0.3489, 0.0524, 0.6126], ["H", "2a", 0.079, 0.3661, 0.401], ["H", "2a", 0.092, 0.6121, 0.15], ["H", "2a", 0.141, 0.6387, 0.933], ["H", "2a", 0.202, 0.207, 0.269], ["H", "2a", 0.2354, 0.7031, 0.4786], ["H", "2a", 0.2724, 0.7974, 0.5422], ["H", "2a", 0.276, 0.1242, 0.151], ["H", "2a", 0.2805, 0.4881, 0.9318], ["H", "2a", 0.297, 0.1079, 0.568], ["H", "2a", 0.315, 0.0433, 0.737], ["H", "2a", 0.315, 0.6645, 0.121], ["H", "2a", 0.345, 0.3703, 0.509], ["H", "2a", 0.3899, 0.7618, 0.3631], ["H", "2a", 0.3963, 0.4008, 0.9012], ["H", "2a", 0.4393, 0.4767, 0.7623], ["H", "2a", 0.467, 0.197, 0.201], ["H", "2a", 0.488, 0.5453, 0.395], ["O", "2a", 0.0897, 0.9375, 0.9205], ["O", "2a", 0.1026, 0.5612, 0.5391], ["O", "2a", 0.1089, 0.7962, 0.9514], ["O", "2a", 0.1659, 0.2806, 0.6182], ["O", "2a", 0.228, 0.2276, 0.9787], ["O", "2a", 0.233, 0.9886, 0.4794], ["N", "2a", 0.05, 0.8712, 0.2189]]}}, "values": {"formation_energy_eV_per_atom": -0.407, "energy_above_hull_meV_per_atom": 203, "cohesive_energy_eV_per_atom": 4.59, "band_gap_eV": 5.19, "gap_is_direct": false, "least_direct_gap_eV": 5.24, "density_g_per_cm3": 1.47, "volume_Å3_per_atom": 8.35, "magnetic_order": "none", "covalent_groups_of_non_metals_per_formula_unit": {"C11H17NO6": 1}, "dimensions_of_bonding": 0, "is_polar": true, "nearest_neighbours_Å": {"C–H": 1.09, "C–O": 1.21, "C–N": 1.36}, "neighbours": {"C1": "2 O at 1.21 and 1.33 Å (124° apart) and 1 C at 1.52 Å", "C2": "2 O at 1.38 and 1.48 Å and 2 C at 1.50 and 1.56 Å", "C3": "1 O at 1.41 Å, 1 N at 1.47 Å and 2 C at 1.51 and 1.56 Å", "C4": "2 O at 1.21 and 1.36 Å and 1 N at 1.36 Å", "C5": "1 N at 1.46 Å and 3 C (2 at 1.52 and 1 at 1.56 Å)", "C6, C8 and C10": "3 H at 1.09 Å and 1 C at 1.50 to 1.52 Å", "C7": "2 H at 1.09 Å (110° apart), 1 O at 1.43 Å and 1 C at 1.56 Å (O–C–C 104°)", "C9 and C11": "3 H at 1.09 Å and 1 O at 1.43 to 1.45 Å", "H1, H2, H3, H4, H5, H6, H7, H8, H9, H10, H11, H12, H13, H14, H15, H16 and H17": "1 C at 1.09 Å", "O1 and O2": "1 C at 1.21 Å", "O3, O4, O5 and O6": "2 C at 1.33 to 1.48 Å (105 to 116° apart)", "N": "3 C (1 at 1.36, 1 at 1.46 and 1 at 1.47 Å)"}, "lowest_mixture_of_other_formulas": [{"formula": "H2O", "space_group": "R-3", "share_of_atoms": 0.429, "formation_energy_eV_per_atom": -1.067, "structure_is_from": "the Materials Project"}, {"formula": "C", "share_of_atoms": 0.3}, {"formula": "NH3·H2O", "space_group": "Pbca", "share_of_atoms": 0.2, "formation_energy_eV_per_atom": -0.675}, {"formula": "CH4", "space_group": "I-43m", "share_of_atoms": 0.071, "formation_energy_eV_per_atom": -0.258, "structure_is_from": "the Materials Project"}], "energy_above_that_mixture_meV_per_atom": 203}, "measured": ["Measured at 100 K: a = 5.761 Å, b = 15.919 Å, c = 6.736 Å and β = 97.77° (The Journal of organic chemistry, 2014; COD 4029172). The relaxed volume is 4.5% smaller. In the measured cell, the relaxed fractional coordinates put every atom but H within 0.09 Å of its measured place, and every H within 0.23 Å. A measured place of H is often rough, above all where it was found with X-rays, which hardly see H and put it too near the atom that it is bonded to."], "notes_on_the_results": {"notes": ["DFT reaches this structure both by itself and after a learned potential has taken the relaxation's first steps. No distortion of lower symmetry was looked for, except any that an order of spins or orbitals brings, so the crystal may be unstable against one.", "The strongest bonds, judged by their lengths, form separate C₁₁H₁₇O₆N groups, and the shortest contact between those is H–O at 2.23 Å. Between atoms other than H it is O–O at 3.18 Å.", "No moments survive from a start with parallel spins.", "The band gap is indirect, from Γ to the zone-boundary point k = (0, 0, 0.5). The least direct gap lies at a point near k = (0.36, 0, 0.38). Here k is in the reciprocal axes of the conventional cell."]}, "run_times": {"relaxation_and_ground_state": ["The learned potential PET-MAD, first guess at the structure, which DFT may not use (70 atoms): 57 s on 4 vCPUs (AMD EPYC).", "r²SCAN+rVV10 single point, 2 runs (70 atoms, 16 k-points, spin-polarised): 36 to 38 s each on 16 vCPUs (Intel Xeon).", "r²SCAN+rVV10 relaxation, 4 runs (70 atoms): from 33 s (16 k-points, 13 steps) to 48 s (72 k-points, 2 steps) on 16 vCPUs, summing to 2.6 min.", "r²SCAN+rVV10 single point with band energies, 2 runs (70 atoms, 16 k-points): 45 s (bands at 35 k-points) and 71 s (bands at 63 k-points) on 16 vCPUs (Intel Xeon).", "Together these used 96 vCPU-minutes."]}}